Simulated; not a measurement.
{"formula": "Hf2InC", "space_group": "P6_3/mmc", "property": "relaxed structure and ground state", "method": {"name": "optB88-vdW", "program": "VASP 6.6.1", "in_general": "The crystal is relaxed with density functional theory in VASP, a plane-wave PAW code, using optB88-vdW, a nonlocal van der Waals functional, with spin. DFT starts from a learned potential's guess (PET-MAD or PET-OMat) where that lies near the starting structure, and from the starting structure too where the guess goes far. A few collinear magnetic orders are tried wherever a moment survives, and the relaxation keeps the starting symmetry unless such an order lowers it. All this is at 0 K, for perfectly ordered crystals, without zero-point energy, spin–orbit coupling or a Hubbard U. VASP gives the energies, forces and stresses, and our own optimiser moves the atoms and the cell, with the stress corrected for the finite cutoff."}, "structure": {"cell": {"a": 3.324, "c": 14.793}, "sites": [["Hf", "4f", "1/3", "2/3", 0.5825], ["In", "2c", "1/3", "2/3", 0.25], ["C", "2a", 0, 0, 0]], "relaxed_in": "optB88-vdW", "starting_structure": "a calculated one from the Materials Project", "before_relaxation": {"space_group": "P6_3/mmc", "cell": {"a": 3.31, "c": 14.773}, "sites": [["Hf", "4f", "1/3", "2/3", 0.5823], ["In", "2c", "1/3", "2/3", 0.25], ["C", "2a", 0, 0, 0]]}}, "values": {"volume_Å3_per_atom": 17.69, "density_g_per_cm3": 11.35, "formation_energy_eV_per_atom": -0.734, "band_gap_eV": 0.0, "magnetic_order": "none"}, "notes_on_the_results": {"notes": ["Relaxed Hf₂InC: space group P6_3/mmc, 8 atoms in the primitive cell, 17.69 Å³ per atom, 11.35 g/cm³", "Neighbours: Hf has 3 C at 2.27 Å, 9 Hf (3 at 3.10 and 6 at 3.32 Å) and 3 In at 3.13 Å. In has 6 Hf at 3.13 Å and 6 In at 3.32 Å [anticuboctahedron]. C has 6 Hf at 2.27 Å [CHf₆ octahedron, angles 86 to 94°].", "Formation energy: −0.734 eV per atom, from hcp Hf (space group P6_3/mmc), tetragonal In (space group I4/mmm) and graphite (space group P6_3/mmc).", "Magnetism: no moments. No lower state came from starting with parallel spins.", "Band gap (optB88-vdW): none, so it is a metal. The density of states at the Fermi level, averaged over about 0.1 eV, is 0.26 per eV per atom."]}, "run_times": {"this_calculation": ["VASP, optB88-vdW single point, 4 runs (8 atoms): from 46 s (432 k-points) to 77 s (300 k-points, spin-polarised, light settings) on 16 vCPUs, summing to 3.9 min.", "The learned potential PET-OMat, finite-difference Hessian to precondition DFT's relaxation, 2 runs (8 atoms): 8 s each on 4 vCPUs (AMD EPYC).", "VASP, optB88-vdW relaxation, 2 runs (8 atoms, 3 steps): 2.5 min (162 k-points) and 3.6 min (432 k-points) on 16 vCPUs (Intel Xeon).", "VASP, optB88-vdW single point with band energies (8 atoms, 432 k-points, bands at 96 k-points): 86 s on 16 vCPUs (AMD EPYC).", "Together these used 3.1 vCPU-hours."]}}